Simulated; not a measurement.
{"formula": "CsK2Np3S8", "space_group": "Pc", "property": "orbital make-up of the electronic states", "method": {"name": "r²SCAN+rVV10, with Löwdin's projections of the states", "program": "our DFT code", "known_error": "In our tests on 61 crystals, our DFT code and VASP agreed within 0.05 eV on a centre and 1 point on a share nine times in ten, but another choice of orbitals often changes a share by 10 to 60% of itself, and typically moves a centre by 0.1 eV, or by 0.3 for an early metal's d and 0.7 for a metal's p."}, "notes": ["Our DFT code projects the states on free atoms' orbitals, made orthogonal by Löwdin's method, and our own script averages over energy, so counts and shares are approximate.", "A shell's centre is the mean energy of the middle 80% of its filled states, over all its element's atoms, and its marks are the means around their 10% and 90% points. Its count includes its share of the bonds, so a formally empty shell has one too.", "Energies are from the valence-band top, and states are counted down to −12 eV, or −17 for Cs 5p, K 3p, Np 6d and S 3p. A shell may have gaps between its marks, so its centre is a mean and needn't be a level. Weight in a distant band can pull a mark far out, and the centre too.", "In reality the 5f states of Np are much changed by spin–orbit coupling and by correlation, which are left out, so their figures are only a rough guide.", "The shares of the highest filled and the lowest empty state are means over any states that are degenerate with them. Those within 0.3 eV can differ, since a flatter band nearby can outweigh that state.", "The rest of the states lies in shells that aren't named, such as most elements' outer s, or in no orbital, as between the atoms. Most metals' empty p shells aren't projected on, so their neighbours' counts and shares take in part of that weight.", "The empty d shell of Cs isn't projected on, so the other atoms' shares take in part of that weight.", "The d shell of Np is wide enough to take in part of the neighbours' states, so its weight in the filled states can be too high.", "These states are calculated without spin–orbit coupling, which would split Cs 5p.", "The remaining notes are on the crystal's structure and ground state.", "A partly filled 5f shell has several states in r²SCAN, and a calculation can end in one that is up to 0.1 eV per atom above the lowest, with another gap and another ranking of the magnetic orders. An order of the 5f electrons can distort a crystal far more here than it really does: in our tests it strained a cubic one by 3.5%.", "The ground state's moments on neptunium are the spins alone, without the orbital moments that spin–orbit coupling brings. The real moments on neptunium, and their order, may be quite different, or they may vanish.", "r²SCAN puts the filled 5f levels of neptunium too high and the empty ones too low, so the real gap may be much wider than r²SCAN's.", "r²SCAN+rVV10 can choose the wrong magnetic order, or give one to a crystal that really has none."], "caution": "The crystal's structure or ground state is in some doubt; see the notes after the results.", "structure": {"cell": {"a": 8.743, "b": 8.128, "c": 14.259, "beta": 118.13}, "sites": [["Cs", "2a", 0, 0.2488, 0], ["K", "2a", 0.0829, 0.2491, 0.3782], ["K", "2a", 0.1894, 0.2482, 0.7564], ["Np", "2a", 0.582, 0.2512, 0.3791], ["Np", "2a", 0.5832, 0.4995, 0.1277], ["Np", "2a", 0.584, 0.001, 0.6284], ["S", "2a", 0.3928, 0.243, 0.6327], ["S", "2a", 0.4002, 0.482, 0.4167], ["S", "2a", 0.4051, 0.0168, 0.4214], ["S", "2a", 0.4082, 0.2465, 0.1623], ["S", "2a", 0.7556, 0.0226, 0.333], ["S", "2a", 0.759, 0.4753, 0.3365], ["S", "2a", 0.7712, 0.2414, 0.1246], ["S", "2a", 0.7728, 0.2481, 0.6]], "relaxed_in": "r²SCAN+rVV10", "starting_structure": "a calculated one from the Alexandria database"}, "values": {"filled_shells": {"Cs 5p": {"electrons_per_atom": 6.0, "centre_eV": -7.99, "lower_mark_eV": -8.0, "upper_mark_eV": -7.6}, "K 3p": {"electrons_per_atom": 6.0, "centre_eV": -13.48, "lower_mark_eV": -13.7, "upper_mark_eV": -13.2}, "Np 6d": {"electrons_per_atom": 2.3, "centre_eV": null, "lower_mark_eV": null, "upper_mark_eV": -1.7}, "Np 5f": {"electrons_per_atom": 3.9, "centre_eV": -0.97, "lower_mark_eV": -2.1, "upper_mark_eV": -0.3}, "S 3p": {"electrons_per_atom": 4.6, "centre_eV": -2.05, "lower_mark_eV": -3.2, "upper_mark_eV": -0.9}}, "shares_within_0.3_eV_of_the_valence_band_top_percent": {"Np 5f": 63, "S 3p": 34, "Np 6d": 1, "the rest": 2}, "shares_within_0.3_eV_of_the_conduction_band_bottom_percent": {"Np 5f": 70, "S 3p": 24, "Np 6d": 3, "the rest": 3}, "shares_of_the_highest_filled_state_percent": {"Np 5f": 56, "S 3p": 41, "Np 6d": 1, "the rest": 2}, "shares_of_the_lowest_empty_state_percent": {"Np 5f": 72, "S 3p": 18, "Np 6d": 6, "the rest": 3}, "other_spins_edge_below_the_valence_band_top_eV": 0.62, "other_spins_edge_above_the_conduction_band_bottom_eV": 1.03, "top_and_bottom_have_opposite_spins": false}, "ground_state": {"method": "r²SCAN+rVV10", "program": "our DFT code", "energy_above_hull_meV_per_atom": 114, "magnetic_order": "ferromagnetic", "kind_of_order_is_decided_in_this_method": false}, "notes_on_the_results": {"notes": ["Part of Np 6d lies far down, among the s bands, which pull its lower mark down to −11.9 eV, and can pull its centre too, which comes out at −4.18 eV, so neither is given as a value.", "The highest energy at which Cs 5p holds most of the states is −7.85 eV, and the next band begins 4.00 eV above that. The highest energy at which K 3p holds most of the states is −13.20 eV, and the next band begins 0.45 eV above that.", "The remaining notes are on the crystal's structure and ground state.", "The crystal's relaxation began in space group R3m with 14 atoms in the primitive cell, and didn't keep that symmetry.", "The magnetic order is undecided, since an order that lay near or below parallel spins in rougher runs has no final run on this structure.", "The ground state's band edges weren't searched for again with spin–orbit coupling, so its gap with that may be too wide."]}, "run_times": {"this_property": ["Our DFT code, r²SCAN+rVV10 single point with density of states, with its SCF unconverged (28 atoms, 48 k-points, 245-point k-mesh for the density of states, spin-polarised): 16 min on 16 vCPUs (Intel Xeon).", "Our DFT code, r²SCAN+rVV10 single point with density of states (28 atoms, 48 k-points, 245-point k-mesh for the density of states, spin-polarised): 71 min on 32 vCPUs (Intel Xeon).", "Together these used 42 vCPU-hours."]}}